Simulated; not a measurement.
{"material": "amorphous SiO₂/largely crystalline HfO₂ with an oxide layer of 50% Ba and 50% Dy", "family": "dipole layers between amorphous silica and largely crystalline hafnia", "design": {"dopant": "Dy", "codopant": "Ba", "share": 50}, "added_cations_1e14_per_cm2": {"Ba": 3.63, "Dy": 3.63}, "method": "Learned potentials made this structure. NEP89 quenched the two films, and PET-MAD relaxed them, and then, with every mass set to 25 u, melted the middle of the stack at 5000 K, held it at 3200 K for 4.5 ps, cooled it to 1400 K in 9 ps and then to 100 K, and relaxed it. r²SCAN in our DFT code at 500 eV (PAW, Γ point, dipole correction) then relaxed it for up to 12 steps, towards 0.12 eV/Å. Atoms tagged 0 stayed where the potentials put them, and those tagged 2 moved as one body. The undoped stacks' and crystalline oxides' values were calculated beforehand in our DFT code, with the same PAW files. A threshold shift is the vacuum step of a blank, which is the same stack with a layer of HfO₂, less this stack's. The learned potential is poor for open 4f shells, so it melted Y in place of Dy, and only the DFT relaxation tells the two apart. There Dy is trivalent, with its 4f electrons held in the core, so their levels are left out of the gap.", "check_against_measurements": "This method missed its check: for six elements, differences between mean shifts were 0.32 V off, where 0.25 was allowed and predicting no change gives 0.44. That supports a large change's direction, and not its size. The other quantities are unchecked. No measured shift was compared for Ba. Measured with Dy alone, in other stacks: about −0.25 V from a 1 nm cap, of which an unknown share reached the interface (Van Elshocht et al., Journal of Vacuum Science and Technology B 27, 209, 2009).", "limits": "There is no silicon channel, gate metal or fixed charge, and the layer was put at the interface by hand. The potentials have no explicit long-range electrostatics. PET-MAD's energies favour large dipoles more than r²SCAN's do, so it probably exaggerates differences between layers. The slab's free faces can set its gap. The melt's height is fixed by an assumed volume for each oxide, which the added thickness mostly repeats.", "note": "This is one small glass. Its step scatters from glass to glass by 0.6 to 1.2 V, depending on the layer, so only the mean of many is a prediction. A state's shares are as our DFT code divides it among the atoms, and another division would give other shares.", "caution": "Some of these results are doubtful; see the notes after them.", "zero_of_the_shifts": "The blank only adds HfO₂ to HfO₂, which should shift nothing, yet its vacuum step lies 0.26 ± 0.05 V from that of the stack with no layer, for an unknown cause. So the zero of these shifts is unsure by about that much, and those from the blank were mostly more negative than the measured ones.", "threshold_shift_of_all_cells_V": {"mean": -0.98, "standard_error": 0.08, "cells": 128, "mean_from_the_stack_with_no_layer": -0.715}, "r2SCAN": {"vacuum_step_hafnia_less_silica_eV": -1.772, "slab_gap_eV": 4.132, "highest_filled_state_shares": {"O": 0.95, "Si": 0.04, "Hf": 0.0, "Ba": 0.0, "Dy": 0.01}, "lowest_empty_state_shares": {"O": 0.4, "Si": 0.0, "Hf": 0.6, "Ba": 0.0, "Dy": 0.0}, "threshold_shift_V": 1.038, "largest_force_left_eV_per_angstrom": 0.155, "dopants": {"Ba": {"effective_coordination_number": 5.06, "oxygen_bond_angstrom": 2.672, "share_of_its_oxygens_on_Si": 0.67, "share_of_its_oxygens_on_Hf": 0.38}, "Dy": {"effective_coordination_number": 5.2, "oxygen_bond_angstrom": 2.243, "share_of_its_oxygens_on_Si": 0.55, "share_of_its_oxygens_on_Hf": 0.5}}, "Si_O_Si_bridges": 41, "oxygens_on_one_Si": 14, "O_O_bonds": 0}, "structure_from_the_learned_potentials": {"cell_angstrom": [10.5, 10.5, 30.0], "elements": "O O Si O O O O O O O Si O O O Si Si O O Si Si O O Si Si O O Si O Si Si O Si Si Si Si Si O Si Si O Si O Si O O O O O Si O O O O O O Si O O O O O O O Si O O Si O O O O O O Hf Hf Hf O O O Hf O O O O O Hf O O O Hf Hf Hf O O O Hf O O O O O Hf O O O O O O O Hf O O O O Hf O Hf O O Hf Hf O O O Hf O O O O O Hf O Hf Hf Hf Hf O Hf O O O Hf O Hf Ba Ba O Dy Ba O Ba O Dy O O O Dy O O O O Dy", "tags": "101000101101001011110110100000111000111111111010111100001000001000010111221122212111221111121222212112122121221211111212211122222221111211122221111111111111111111", "positions_angstrom": [[1.115, 1.184, 12.031], [10.096, 2.97, 6.293], [1.174, 10.142, 11.519], [10.276, 7.886, 8.416], [8.275, 9.634, 7.773], [0.673, 5.413, 7.535], [8.515, 5.114, 10.527], [6.567, 9.819, 5.628], [0.524, 5.906, 9.864], [7.936, 9.381, 12.746], [7.968, 6.648, 6.642], [6.014, 9.14, 14.529], [10.433, 0.871, 7.837], [6.603, 4.826, 8.634], [7.368, 9.916, 14.195], [10.237, 1.318, 6.283], [8.463, 9.368, 15.33], [6.388, 6.072, 16.18], [7.735, 5.832, 16.979], [5.534, 5.1, 12.798], [8.426, 7.992, 5.786], [3.842, 0.541, 10.423], [9.425, 8.092, 15.699], [3.906, 7.888, 8.192], [4.061, 4.489, 13.204], [9.047, 0.356, 5.658], [1.273, 0.52, 8.668], [5.052, 3.951, 6.812], [8.095, 9.594, 6.16], [8.754, 8.41, 8.725], [0.372, 8.542, 16.188], [3.977, 9.526, 10.906], [3.335, 2.0, 9.987], [2.573, 0.771, 6.129], [4.541, 2.48, 7.263], [5.128, 10.182, 6.293], [2.568, 9.342, 11.875], [0.495, 2.666, 12.398], [8.901, 9.862, 11.517], [8.787, 0.899, 11.28], [6.932, 4.5, 10.197], [5.14, 9.14, 11.872], [3.313, 3.087, 12.785], [3.317, 3.075, 11.164], [6.75, 4.231, 13.369], [2.347, 10.496, 7.564], [9.449, 6.93, 14.596], [4.578, 6.407, 8.043], [10.015, 4.578, 10.027], [0.189, 3.574, 11.082], [5.937, 5.414, 11.202], [6.902, 3.01, 10.685], [7.896, 7.128, 8.211], [5.435, 1.147, 6.975], [3.135, 2.264, 6.467], [9.962, 4.317, 7.255], [8.54, 8.793, 10.289], [4.354, 2.448, 8.87], [2.32, 7.533, 7.953], [6.473, 6.124, 6.285], [8.878, 5.3, 6.532], [1.109, 0.936, 5.448], [3.942, 8.503, 9.662], [0.96, 6.769, 8.428], [9.624, 3.639, 8.702], [4.681, 8.892, 7.178], [5.628, 5.337, 7.436], [1.859, 1.886, 9.322], [3.78, 10.468, 5.369], [10.381, 9.349, 12.063], [1.741, 3.39, 13.223], [1.048, 10.009, 9.891], [5.85, 5.658, 22.62], [7.105, 2.156, 24.202], [6.131, 2.185, 20.45], [3.467, 0.563, 19.226], [8.573, 5.66, 22.807], [5.851, 2.157, 22.62], [5.813, 0.407, 24.576], [3.422, 7.27, 19.348], [5.811, 7.413, 24.576], [1.947, 0.244, 20.525], [9.748, 2.841, 13.379], [4.818, 2.099, 18.821], [0.558, 3.909, 24.568], [9.689, 7.408, 23.095], [5.392, 6.521, 13.567], [7.423, 5.849, 18.618], [2.701, 7.014, 14.936], [8.721, 7.507, 19.265], [8.63, 0.388, 19.394], [7.107, 9.155, 24.202], [2.916, 0.112, 17.428], [3.325, 2.159, 22.816], [5.853, 9.154, 22.618], [9.688, 3.908, 23.094], [0.559, 0.408, 24.569], [9.939, 7.447, 20.961], [8.575, 9.158, 22.808], [10.047, 1.904, 18.918], [7.168, 0.993, 14.237], [4.437, 7.411, 23.106], [7.475, 1.974, 18.849], [8.254, 7.407, 24.625], [3.0, 3.909, 24.628], [4.834, 5.668, 18.96], [5.812, 3.911, 24.577], [3.599, 3.992, 16.836], [8.252, 3.908, 24.62], [1.85, 9.157, 24.202], [10.343, 3.876, 20.832], [0.558, 7.408, 24.569], [4.738, 7.368, 20.978], [9.942, 0.376, 20.994], [6.125, 5.624, 20.492], [2.354, 2.508, 19.442], [0.75, 1.993, 20.493], [0.601, 5.652, 22.612], [7.291, 3.954, 20.549], [1.851, 5.656, 24.2], [7.106, 5.658, 24.201], [9.864, 9.198, 19.016], [4.72, 3.88, 20.877], [4.744, 0.484, 20.967], [9.688, 0.409, 23.096], [3.323, 9.161, 22.816], [2.999, 0.409, 24.631], [3.324, 5.66, 22.814], [0.598, 2.156, 22.614], [8.254, 0.407, 24.623], [4.439, 0.409, 23.107], [7.244, 0.41, 20.856], [2.342, 8.72, 16.547], [0.854, 9.046, 20.413], [6.04, 9.187, 20.554], [4.439, 3.911, 23.105], [7.245, 7.392, 20.66], [3.698, 3.924, 18.825], [1.995, 7.393, 20.888], [0.6, 9.154, 22.614], [8.571, 2.158, 22.808], [1.852, 2.158, 24.2], [2.997, 7.409, 24.629], [0.746, 5.77, 20.51], [0.387, 4.923, 15.118], [7.977, 6.841, 12.541], [8.581, 7.338, 17.0], [4.25, 5.727, 15.692], [5.954, 8.613, 16.934], [9.982, 5.869, 18.993], [4.616, 1.393, 15.705], [3.97, 1.855, 13.474], [8.825, 3.81, 18.923], [8.71, 4.586, 16.741], [2.302, 5.367, 19.314], [7.378, 9.25, 18.914], [4.076, 8.381, 13.618], [4.57, 9.182, 19.163], [3.42, 9.634, 15.186], [1.927, 8.546, 18.705], [3.711, 7.339, 17.268], [7.715, 2.364, 12.604]]}, "structure_after_r2SCAN": {"cell_angstrom": [10.5, 10.5, 30.0], "elements": "O O Si O O O O O O O Si O O O Si Si O O Si Si O O Si Si O O Si O Si Si O Si Si Si Si Si O Si Si O Si O Si O O O O O Si O O O O O O Si O O O O O O O Si O O Si O O O O O O Hf Hf Hf O O O Hf O O O O O Hf O O O Hf Hf Hf O O O Hf O O O O O Hf O O O O O O O Hf O O O O Hf O Hf O O Hf Hf O O O Hf O O O O O Hf O Hf Hf Hf Hf O Hf O O O Hf O Hf Ba Ba O Dy Ba O Ba O Dy O O O Dy O O O O Dy", "tags": "101000101101001011110110100000111000111111111010111100001000001000010111221122212111221111121222212112122121221211111212211122222221111211122221111111111111111111", "positions_angstrom": [[0.996, 1.154, 12.024], [10.096, 2.97, 6.293], [1.141, 10.108, 11.508], [10.276, 7.886, 8.416], [8.275, 9.634, 7.773], [0.673, 5.413, 7.535], [8.575, 5.14, 10.539], [6.567, 9.819, 5.628], [0.573, 5.91, 9.858], [8.098, 8.76, 12.862], [7.968, 6.648, 6.642], [6.375, 8.799, 14.793], [10.433, 0.871, 7.837], [6.603, 4.826, 8.634], [7.737, 9.503, 14.278], [10.237, 1.318, 6.283], [8.975, 9.051, 15.36], [7.397, 5.964, 16.29], [8.691, 5.725, 17.196], [5.555, 4.944, 12.847], [8.426, 7.992, 5.786], [3.896, 0.505, 10.431], [10.167, 7.985, 15.828], [3.906, 7.888, 8.192], [3.968, 4.59, 13.057], [9.047, 0.356, 5.658], [1.273, 0.52, 8.668], [5.052, 3.951, 6.812], [8.095, 9.594, 6.16], [8.754, 8.41, 8.725], [1.063, 8.574, 16.34], [3.956, 9.491, 10.96], [3.358, 1.948, 9.986], [2.573, 0.771, 6.129], [4.541, 2.48, 7.263], [5.128, 10.182, 6.293], [2.549, 9.353, 11.871], [0.44, 2.672, 12.362], [8.885, 9.483, 11.606], [8.577, 0.503, 11.434], [7.015, 4.511, 10.2], [5.123, 9.141, 11.958], [3.278, 3.118, 12.793], [3.317, 2.989, 11.189], [6.552, 3.861, 13.498], [2.347, 10.496, 7.564], [10.277, 6.762, 14.795], [4.578, 6.407, 8.043], [10.052, 4.595, 10.007], [0.275, 3.605, 11.044], [6.07, 5.342, 11.324], [7.037, 3.003, 10.663], [7.896, 7.128, 8.211], [5.435, 1.147, 6.975], [3.135, 2.264, 6.467], [9.962, 4.317, 7.255], [8.534, 8.604, 10.292], [4.354, 2.448, 8.87], [2.32, 7.533, 7.953], [6.473, 6.124, 6.285], [8.878, 5.3, 6.532], [1.109, 0.936, 5.448], [3.965, 8.479, 9.69], [0.96, 6.769, 8.428], [9.624, 3.639, 8.702], [4.681, 8.892, 7.178], [5.628, 5.337, 7.436], [1.876, 1.863, 9.337], [3.78, 10.468, 5.369], [10.439, 9.2, 12.071], [1.687, 3.357, 13.232], [1.009, 10.007, 9.882], [6.969, 5.472, 22.871], [8.224, 1.97, 24.452], [7.198, 2.023, 20.691], [4.556, 0.4, 19.444], [9.692, 5.474, 23.058], [6.97, 1.97, 22.87], [6.932, 0.221, 24.827], [4.451, 7.11, 19.565], [6.93, 7.227, 24.827], [3.008, 0.054, 20.686], [9.587, 2.851, 13.184], [5.881, 1.951, 19.061], [1.677, 3.722, 24.819], [10.808, 7.222, 23.345], [5.699, 6.274, 13.79], [8.398, 5.71, 18.83], [3.331, 6.854, 15.433], [9.747, 7.335, 19.502], [9.679, 0.22, 19.673], [8.226, 8.969, 24.452], [4.205, -0.209, 17.622], [4.444, 1.973, 23.066], [6.973, 8.967, 22.869], [10.807, 3.722, 23.344], [1.678, 0.222, 24.82], [10.997, 7.264, 21.2], [9.694, 8.971, 23.058], [11.094, 1.735, 19.167], [7.493, 0.581, 14.245], [5.556, 7.225, 23.357], [8.52, 1.79, 19.101], [9.374, 7.22, 24.875], [4.119, 3.722, 24.879], [5.849, 5.508, 19.163], [6.931, 3.724, 24.827], [4.561, 3.887, 17.071], [9.372, 3.722, 24.871], [2.969, 8.971, 24.452], [11.413, 3.701, 21.071], [1.677, 7.222, 24.82], [5.799, 7.149, 21.222], [11.033, 0.204, 21.245], [7.154, 5.459, 20.716], [3.4, 2.314, 19.624], [1.816, 1.819, 20.718], [1.72, 5.466, 22.863], [8.354, 3.801, 20.756], [2.97, 5.47, 24.451], [8.226, 5.472, 24.452], [10.878, 9.028, 19.281], [5.793, 3.715, 21.116], [5.814, 0.326, 21.194], [10.807, 0.223, 23.346], [4.442, 8.975, 23.066], [4.118, 0.223, 24.882], [4.443, 5.474, 23.065], [1.717, 1.97, 22.864], [9.373, 0.221, 24.874], [5.558, 0.223, 23.358], [8.319, 0.245, 21.138], [3.099, 8.536, 16.735], [1.894, 8.868, 20.65], [7.106, 9.002, 20.822], [5.559, 3.724, 23.355], [8.31, 7.206, 20.919], [4.738, 3.75, 19.044], [3.058, 7.229, 21.114], [1.719, 8.967, 22.864], [9.69, 1.971, 23.058], [2.971, 1.972, 24.451], [4.116, 7.222, 24.88], [1.786, 5.596, 20.742], [1.454, 4.987, 15.426], [8.42, 6.041, 13.191], [9.486, 7.241, 17.227], [5.196, 5.696, 16.048], [6.863, 8.691, 17.244], [11.003, 5.697, 19.222], [5.091, 1.261, 15.587], [3.952, 1.974, 13.612], [9.849, 3.641, 19.126], [9.678, 4.482, 16.96], [3.335, 5.181, 19.558], [8.398, 9.09, 19.194], [4.486, 8.213, 13.766], [5.577, 8.978, 19.505], [3.671, 9.562, 15.185], [2.864, 8.318, 18.902], [4.746, 7.297, 17.48], [7.654, 2.081, 12.541]]}, "notes_on_the_results": {"known_limit": "Where our DFT code holds a lanthanide's 4f shell in the core, it uses pslibrary's PAW files with an added f projector. That projector was set by agreement with VASP, so a repeat in VASP isn't wholly independent. "}, "run_times": ["melt and quench of 2 cells with the learned potential PET-MAD, 64 runs (162 atoms): 2,044 to 5,319 s each on 4 vCPUs (AMD EPYC, Intel Xeon).", "r²SCAN relaxation in our DFT code, 128 runs (162 atoms): 120 to 1,355 s each on 16 vCPUs (AMD EPYC, Intel Xeon).", "HSE06 single point in our DFT code, 4 runs (162 atoms): 487 to 841 s each on 16 vCPUs (AMD EPYC)."]}